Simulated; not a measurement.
{"material": "AlN with Lu on 33.3% of the cation sites, as a (0001) film at +2% biaxial strain", "series": ["AlN with 16 X on cation sites, in a cell of 48 formula units, as a film at +2% strain: the element X changes", "AlN with n Lu on cation sites, in a cell of 48 formula units, as a film at +2% strain: the number n changes", "AlN with 16 Lu on cation sites, in a cell of 48 formula units, as a film: the strain changes"], "method": "Plane-wave PAW DFT in our DFT code, with static nuclei, in a neutral periodic cell of 48 formula units, Al32Lu16N48. Structures were searched with the learned potential PET-MAD, which also proposed the steps, and relaxed on r²SCAN+rVV10's forces at the k-point (¼, ¼, ¼). Values in r²SCAN, PBEsol and LDA are each relaxed again in that functional, on its own lattice, and HSE06's are single points on the r²SCAN+rVV10 structures. Energies, gaps and charges are taken on four k-points that include Γ, after a search for lower electronic states, which also tries spin in the main method, and in the others if the gap is narrow. A gap is between the last filled and the first empty level there, a defect's included. The smooth cutoff is centred at 570 eV, or 510 eV in HSE06. The film is a bulk cell with no surfaces, whose plane is held at this strain from the same composition's stress-free wurtzite phase (positive is tensile). Its height is free. The cations are in one fixed quasi-random arrangement. Coordinations are Hoppe's effective ones, with their weighted bond lengths. The layered structure is the wurtzite's own cell, relaxed with each column's mean buckling held at zero, so it needn't be a minimum. Two cells' levels are lined up by the mean electrostatic potential at their N atoms. There is no vibrational, surface or interface energy.", "known_errors": ["The checks against measurements give mean differences, for r²SCAN+rVV10 unless another method is named. Our marks were set beforehand. A value's is in brackets, and changes between compositions or stresses have to be within 50% of their size, with 80% going the right way.", "The lattice constant a, against AlScN and GaScN films: 0.8% off on 13 values (mark 1%); the changes are 31% off; 9 of 9 go the right way. This met our marks.", "The ratio c/a, against AlScN, AlBN, GaScN and ZnMgO films: 0.9% off on 20 values (mark 1.5%); the changes are 33% off; 12 of 12 go the right way. This met our marks.", "The HSE06 gap, against AlScN, AlBN, AlYN and ZnMgO films: 12% off on 13 values (mark 10%); the changes are 39% off; 7 of 8 go the right way. This missed our marks.", "The dopant's share past which rock salt is lower than wurtzite, against where it first appears in films: 33% off on 4 values (mark 25%). This missed our marks. It's 49% against 35 to 40% in AlScN, 37% against 58% in ZnMgO, and 19% against 30% in AlCrN.", "Other dopants weren't checked, nor the effects of vacancies or strain.", "VASP's r²SCAN+rVV10 differs by 1% on 7 energies (of 339 meV per formula unit on average).", "In undoped crystals, on 33 energies (of 350 meV per formula unit on average), the differences from the RPA are 3% for r²SCAN+rVV10, 5% for r²SCAN, 9% for PBEsol, 6% for LDA and 4% for HSE06.", "A doped cell's stress-free phases are searched twice, the second time harder. So a lower form may remain.", "Another quasi-random arrangement of the dopants changed 36 energies between phases by 5% on average, and 27 meV per formula unit at most."], "energy_over_the_wurtzite_phase_meV_per_formula_unit": {"layered hexagonal (held flat)": {"r²SCAN+rVV10": 203.1, "r²SCAN": 212.0, "PBEsol": 168.1, "LDA": 166.9, "HSE06": 219.6, "methods_agree_on_the_sign": "yes"}}, "lowest_of_these": {"r²SCAN+rVV10": "wurtzite", "r²SCAN": "wurtzite", "PBEsol": "wurtzite", "LDA": "wurtzite", "HSE06": "wurtzite"}, "changes": {"from": "AlN with Lu on 33.3% of the cation sites, as a (0001) film at 0% biaxial strain", "the layered hexagonal (held flat) phase's energy over the wurtzite phase's, in meV per formula unit": {"r²SCAN+rVV10": -114.7, "r²SCAN": -112.4, "PBEsol": -111.9, "LDA": -116.4, "HSE06": -112.9, "methods_agree_on_the_sign": "yes"}, "the wurtzite phase's gap, in eV": {"r²SCAN+rVV10": -0.22, "r²SCAN": -0.2, "PBEsol": -0.24, "LDA": -0.32, "HSE06": -0.22, "methods_agree_on_the_sign": "yes"}, "the wurtzite phase's last filled and first empty levels, in eV": {"HSE06": [0.14, -0.08]}}, "phases": {"wurtzite": {"search": "PET-MAD relaxed 17 starts, of which 17 kept this phase, and r²SCAN+rVV10 refined 1.", "r²SCAN+rVV10": {"a_A": 3.378, "c_A": 4.993, "c_over_a": 1.478, "mean_u": 0.4031, "least_and_most_buckling_of_a_column_A": [0.22, 0.62], "volume_per_cation_site_A3": 24.66, "by_element": {"Al": {"coordination": 3.9, "bond_A": 1.931, "bader_charge_e": 2.48}, "Lu": {"coordination": 4.1, "bond_A": 2.188, "bader_charge_e": 1.94}, "N": {"coordination": 3.6, "bond_A": 1.979, "bader_charge_e": -2.3}}, "mean_stress_in_the_plane_GPa": 5.3}, "r²SCAN": {"a_A": 3.382, "c_A": 5.01}, "PBEsol": {"a_A": 3.383, "c_A": 4.973}, "LDA": {"a_A": 3.356, "c_A": 4.922}, "gap_eV": {"r²SCAN+rVV10": 3.32, "r²SCAN": 3.36, "PBEsol": 2.76, "LDA": 2.78, "HSE06": 4.07}}, "layered hexagonal (held flat)": {"r²SCAN+rVV10": {"a_A": 3.378, "c_A": 4.58, "c_over_a": 1.356, "mean_u": 0.5, "least_and_most_buckling_of_a_column_A": [0.0, 0.0], "volume_per_cation_site_A3": 22.63, "by_element": {"Al": {"coordination": 3.7, "bond_A": 1.905, "bader_charge_e": 2.5}, "Lu": {"coordination": 4.5, "bond_A": 2.159, "bader_charge_e": 1.91}, "N": {"coordination": 3.6, "bond_A": 1.961, "bader_charge_e": -2.3}}, "mean_stress_in_the_plane_GPa": -12.7}, "r²SCAN": {"a_A": 3.382, "c_A": 4.602}, "PBEsol": {"a_A": 3.383, "c_A": 4.557}, "LDA": {"a_A": 3.356, "c_A": 4.507}, "gap_eV": {"r²SCAN+rVV10": 1.76, "r²SCAN": 1.82, "PBEsol": 1.31, "LDA": 1.22, "HSE06": 2.53}, "last_filled_and_first_empty_levels'_shifts_from_the_wurtzite_phase_eV": {"HSE06": [1.18, -0.37]}}}, "r²SCAN+rVV10_structure_of_the_wurtzite_phase": {"cell_A": [[10.133, 0.0, 0.0], [0.0, 11.7, 0.0], [0.0, 0.0, 9.986]], "fractional_positions": {"Al": "0.9983 0.0142 0.0010; 0.1655 0.2414 0.0020; 0.9962 0.1581 0.2523; 0.9921 0.0105 0.5055; 0.1457 0.2556 0.5034; 0.9928 0.1717 0.7535; 0.1610 0.4112 0.7544; 0.9895 0.6736 0.2628; 0.1510 0.9274 0.2592; 0.9873 0.4943 0.5142; 0.9923 0.6710 0.7438; 0.1563 0.9235 0.7527; 0.3310 0.1689 0.2665; 0.5096 0.4057 0.2647; 0.5153 0.2469 0.4967; 0.3419 0.4938 0.0100; 0.5046 0.7453 0.9982; 0.5167 0.9195 0.2624; 0.5188 0.7504 0.5088; 0.5087 0.9087 0.7457; 0.8321 0.2446 0.9980; 0.6739 0.1578 0.2632; 0.6775 0.9967 0.5067; 0.8330 0.2481 0.5076; 0.6767 0.1637 0.7451; 0.8290 0.4114 0.7507; 0.6563 0.4959 0.9986; 0.8395 0.9218 0.2629; 0.6808 0.5019 0.5092; 0.8281 0.7507 0.5106; 0.6744 0.6673 0.7521; 0.8419 0.9250 0.7446", "Lu": "0.1567 0.4092 0.2327; 0.9935 0.4966 0.9756; 0.1568 0.7581 0.0002; 0.1539 0.7568 0.4905; 0.3356 0.9973 0.0035; 0.5034 0.2538 0.0056; 0.3388 0.9972 0.4827; 0.3274 0.1655 0.7293; 0.5072 0.4165 0.7339; 0.3405 0.6740 0.2389; 0.3294 0.4920 0.4821; 0.3343 0.6695 0.7459; 0.6716 0.0001 0.9929; 0.8305 0.4096 0.2462; 0.8301 0.7598 0.9881; 0.6724 0.6672 0.2452", "N": "0.9952 0.0030 0.1954; 0.1639 0.2236 0.1947; 0.9908 0.1686 0.4449; 0.1345 0.4107 0.4488; 0.9999 0.0112 0.6943; 0.1391 0.2588 0.6931; 0.9988 0.1748 0.9455; 0.1841 0.4047 0.9593; 0.9910 0.5246 0.1909; 0.1484 0.7639 0.2276; 0.9744 0.6540 0.4570; 0.1421 0.9362 0.4444; 0.9960 0.4979 0.7135; 0.1472 0.7622 0.7123; 0.9948 0.6693 0.9281; 0.1485 0.9354 0.9426; 0.3394 0.0013 0.2337; 0.5041 0.2413 0.2275; 0.3280 0.1898 0.4616; 0.5272 0.4095 0.4594; 0.3343 0.9773 0.7058; 0.5216 0.2363 0.6877; 0.3230 0.1723 0.9460; 0.4967 0.4292 0.9484; 0.3509 0.4839 0.2146; 0.5098 0.7738 0.1858; 0.3526 0.6798 0.4639; 0.5303 0.9064 0.4507; 0.3119 0.4895 0.6970; 0.5248 0.7518 0.6962; 0.3422 0.6572 0.9773; 0.5039 0.8953 0.9325; 0.6737 0.0005 0.2140; 0.8333 0.2276 0.1904; 0.6757 0.1604 0.4533; 0.8315 0.4112 0.4654; 0.6730 0.9992 0.7005; 0.8336 0.2491 0.6971; 0.6801 0.1732 0.9331; 0.8083 0.4036 0.9463; 0.6493 0.4871 0.1891; 0.8486 0.7676 0.2065; 0.6729 0.6638 0.4614; 0.8384 0.9175 0.4570; 0.6901 0.5115 0.6969; 0.8326 0.7570 0.7047; 0.6542 0.6546 0.9478; 0.8549 0.9348 0.9312"}}, "run_times": ["one phase's search with PET-MAD, and its r²SCAN+rVV10 relaxations in our DFT code (96 atoms): 219 s on 4 vCPUs (AMD EPYC).", "one phase's search with PET-MAD, and its r²SCAN+rVV10 relaxations in our DFT code (96 atoms): 222 s on 8 vCPUs (Intel Xeon).", "one phase's r²SCAN+rVV10 relaxations in our DFT code as a clamped film, with starts and steps from PET-MAD (96 atoms): 133 s on 8 vCPUs (AMD EPYC).", "one route's r²SCAN+rVV10 relaxations and elastic bands in our DFT code, with starts and steps from PET-MAD (96 atoms): 996 s on 8 vCPUs (Intel Xeon).", "r²SCAN+rVV10 single points in our DFT code, with a search for lower electronic states and Bader charges (96 atoms): 614 s on 8 vCPUs (Intel Xeon).", "the phases, bands and saddle relaxed again in r²SCAN, in our DFT code, with steps from PET-MAD (96 atoms): 684 s on 8 vCPUs (AMD EPYC).", "r²SCAN single points in our DFT code, with a search for lower electronic states (96 atoms): 91 s on 8 vCPUs (AMD EPYC).", "the phases, bands and saddle relaxed again in PBEsol, in our DFT code, with steps from PET-MAD (96 atoms): 411 s on 8 vCPUs (AMD EPYC).", "PBEsol single points in our DFT code, with a search for lower electronic states (96 atoms): 123 s on 8 vCPUs (Intel Xeon).", "the phases, bands and saddle relaxed again in LDA, in our DFT code, with steps from PET-MAD (96 atoms): 415 s on 8 vCPUs (AMD EPYC).", "LDA single points in our DFT code, with a search for lower electronic states (96 atoms): 118 s on 8 vCPUs (Intel Xeon).", "HSE06 single points in our DFT code, with a search for lower electronic states (96 atoms): 33 s on one H100."]}